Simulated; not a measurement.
{"formula": "C17H15NO5", "space_group": "P-1", "property": "Bader charges", "method": {"name": "r²SCAN+rVV10, with Bader's analysis of the density", "program": "our DFT code", "known_error": "In our tests on over 100 crystals, our DFT code's and VASP's mean charges of an element differed by 0.01 e in the median, and by about 0.3 e at most, in perchlorates, where our DFT code's match a calculation with all the electrons."}, "notes": ["Sites are numbered by element in the order of the structure's list, and are given only where an element's atoms differ by 0.05 e or more.", "A Bader charge is not an oxidation state: in a salt it's usually smaller, and in an alloy it also counts how the atoms share the space.", "Our own script averages the atoms' charges, and gives any maximum of the density on a bond between two like atoms of a non-metal or metalloid to those atoms."], "caution": "The crystal's structure or ground state is in some doubt; see the notes after the results.", "structure": {"cell": {"a": 7.196, "b": 7.777, "c": 13.086, "alpha": 84.88, "beta": 77.4, "gamma": 77.84}, "sites": [["C", "2i", 0.0499, 0.1956, 0.146], ["C", "2i", 0.0543, 0.2591, 0.2412], ["C", "2i", 0.1026, 0.0167, 0.1294], ["C", "2i", 0.113, 0.1446, 0.3225], ["C", "2i", 0.1167, 0.2169, 0.4207], ["C", "2i", 0.1594, 0.9045, 0.2106], ["C", "2i", 0.1664, 0.964, 0.306], ["C", "2i", 0.211, 0.1282, 0.4934], ["C", "2i", 0.206, 0.2075, 0.5921], ["C", "2i", 0.2941, 0.1013, 0.6767], ["C", "2i", 0.3016, 0.1981, 0.7607], ["C", "2i", 0.3107, 0.3902, 0.9293], ["C", "2i", 0.361, 0.917, 0.6821], ["C", "2i", 0.3712, 0.118, 0.847], ["C", "2i", 0.4095, 0.6356, 0.6109], ["C", "2i", 0.4318, 0.8372, 0.77], ["C", "2i", 0.4352, 0.9355, 0.8521], ["H", "2i", 0.0052, 0.2856, 0.0838], ["H", "2i", 0.0149, 0.3993, 0.2538], ["H", "2i", 0.0396, 0.3519, 0.4338], ["H", "2i", 0.103, 0.9634, 0.0559], ["H", "2i", 0.1573, 0.4165, 0.9241], ["H", "2i", 0.2094, 0.8694, 0.3664], ["H", "2i", 0.2486, 0.3384, 0.7545], ["H", "2i", 0.2933, -0.0037, 0.4811], ["H", "2i", 0.3245, 0.4342, 1.0034], ["H", "2i", 0.3329, 0.5819, 0.6841], ["H", "2i", 0.3916, 0.4599, 0.864], ["H", "2i", 0.3671, 0.5867, 0.5459], ["H", "2i", 0.4338, 0.403, 0.394], ["H", "2i", 0.4892, 0.6971, 0.7732], ["H", "2i", 0.4914, 0.8742, 0.9198], ["O", "2i", 0.129, 0.3634, 0.6065], ["O", "2i", 0.1706, 0.6607, 0.1192], ["O", "2i", 0.2978, 0.6208, 0.2571], ["O", "2i", 0.3511, 0.8219, 0.6026], ["O", "2i", 0.3881, 0.2063, 0.9289], ["N", "2i", 0.2129, 0.7158, 0.1947]], "relaxed_in": "r²SCAN+rVV10", "starting_structure": "a measured one from the Crystallography Open Database"}, "values": {"mean_charges_e": {"C": 0.18, "H": 0.08, "O": -0.91, "N": 0.36}, "charges_of_unlike_sites_e": {"C1": 0.0, "C2": -0.03, "C3": 0.02, "C4": 0.03, "C5": -0.05, "C6": 0.23, "C7": 0.02, "C8": -0.05, "C9": 0.98, "C10": -0.02, "C11": -0.02, "C12": 0.45, "C13": 0.54, "C14": 0.5, "C15": 0.46, "C16": -0.02, "C17": -0.02, "H1": 0.06, "H2": 0.09, "H3": 0.13, "H4": 0.1, "H5": 0.03, "H6": 0.11, "H7": 0.08, "H8": 0.1, "H9": 0.08, "H10": 0.03, "H11": 0.04, "H12": 0.06, "H13": 0.06, "H14": 0.07, "H15": 0.1, "O1": -1.2, "O2": -0.51, "O3": -0.49, "O4": -1.17, "O5": -1.16}, "mean_basin_volumes_Å3": {"C": 9.7, "H": 6.1, "O": 15.6, "N": 6.9}}, "ground_state": {"method": "r²SCAN+rVV10", "program": "our DFT code", "energy_above_hull_meV_per_atom": 330, "magnetic_order": "none"}, "notes_on_the_results": {"notes": ["The basins leave out 2% of the cell, where the density is under 0.001 electrons per bohr³.", "The remaining notes are on the crystal's structure and ground state.", "Its volume ends 8% smaller than in the measured structure from which it began. The calculation leaves out thermal and zero-point expansion.", "In our tests on crystals of molecules, so narrow a gap in r²SCAN+rVV10 was typically 25 to 40% narrower than HSE06's, which may itself be too narrow."]}, "run_times": {"this_property": ["Our DFT code, r²SCAN+rVV10 single point with Bader charges (76 atoms, 72 k-points): 65 s on 16 vCPUs (Intel Xeon)."]}}